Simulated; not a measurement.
{"material": "amorphous SiO₂/largely crystalline HfO₂ with an oxide layer of 75% W and 25% Ce", "family": "dipole layers between amorphous silica and largely crystalline hafnia", "design": {"dopant": "W", "codopant": "Ce", "share": 25}, "added_cations_1e14_per_cm2": {"Ce": 1.81, "W": 5.44}, "method": "Learned potentials made this structure. NEP89 quenched the two films, and PET-MAD relaxed them, and then, with every mass set to 25 u, melted the middle of the stack at 5000 K, held it at 3200 K for 4.5 ps, cooled it to 1400 K in 9 ps and then to 100 K, and relaxed it. r²SCAN at 500 eV (PAW, Γ point, dipole correction) then relaxed it for up to 12 steps, towards 0.12 eV/Å. Atoms tagged 0 stayed where the potentials put them, and those tagged 2 moved as one body. The undoped stacks' and crystalline oxides' values were calculated beforehand in the DFT code, with the same PAW files. A threshold shift is the vacuum step of a blank, which is the same stack with a layer of HfO₂, less this stack's.", "check_against_measurements": "This method missed its check: for six elements, differences between mean shifts were 0.32 V off, where 0.25 was allowed and predicting no change gives 0.44. That supports a large change's direction, and not its size. The other quantities are unchecked. No measured shift was compared for Ce. No measured shift was compared for W.", "limits": "There is no silicon channel, gate metal or fixed charge, and the layer was put at the interface by hand. The potentials have no explicit long-range electrostatics. PET-MAD's energies favour large dipoles more than r²SCAN's do, so it probably exaggerates differences between layers. The slab's free faces can set its gap. The melt's height is fixed by an assumed volume for each oxide, which the added thickness mostly repeats.", "note": "This is one small glass. Its step scatters from glass to glass by 0.6 to 1.2 V, depending on the layer, so only the mean of many is a prediction. A state's shares are as the DFT code divides it among the atoms, and another division would give other shares.", "zero_of_the_shifts": "The blank only adds HfO₂ to HfO₂, which should shift nothing, yet its vacuum step lies 0.26 ± 0.05 V from that of the stack with no layer, for an unknown cause. So the zero of these shifts is unsure by about that much, and those from the blank were mostly more negative than the measured ones.", "threshold_shift_of_all_cells_V": {"mean": -0.38, "standard_error": 0.066, "cells": 123, "mean_from_the_stack_with_no_layer": -0.108}, "r2SCAN": {"vacuum_step_hafnia_less_silica_eV": -1.68, "slab_gap_eV": 2.001, "highest_filled_state_shares": {"Si": 0.02, "O": 0.91, "Hf": 0.0, "Ce": 0.07, "W": 0.0}, "lowest_empty_state_shares": {"Si": 0.0, "O": 0.04, "Hf": 0.0, "Ce": 0.95, "W": 0.0}, "threshold_shift_V": -0.462, "largest_force_left_eV_per_angstrom": 0.106, "dopants": {"Ce": {"effective_coordination_number": 4.86, "oxygen_bond_angstrom": 2.228, "share_of_its_oxygens_on_Si": 0.6, "share_of_its_oxygens_on_Hf": 0.0}, "W": {"effective_coordination_number": 4.32, "oxygen_bond_angstrom": 1.823, "share_of_its_oxygens_on_Si": 0.17, "share_of_its_oxygens_on_Hf": 0.29}}, "Si_O_Si_bridges": 43, "oxygens_on_one_Si": 10, "O_O_bonds": 0}, "structure_from_the_learned_potentials": {"cell_angstrom": [10.5, 10.5, 31.0], "elements": "Si Si O O O Si O Si Si O O Si O O Si O O O O O O Si O O Si Si Si Si O O O Si O O O O Si O Si O O O O O Si O O O Si O O Si O Si O O Si O O O Si O Si O O O O O Si O Si O Hf O Hf O O O O O O O O O Hf Hf Hf Hf O O O O O O O Hf Hf Hf O O O O O Hf Hf O O O O Hf O Hf O O O Hf O Hf Hf O Hf O O Hf O O O O Hf Hf Hf O Hf O O O O O Hf O Hf O O O O O O O O O Ce W O O O O O Ce O O O W O O W O O O O O W W O W", "tags": "110100111011100001001011010000100110001000000011011111000101111100111011111111111121212121222112112221222221222212122122121212212121112121111222111111111111111111111111111111", "positions_angstrom": [[10.114, 4.26, 12.402], [5.763, 7.558, 9.759], [6.332, 1.3, 5.447], [2.575, 7.156, 12.783], [5.314, 8.679, 8.654], [4.929, 1.329, 6.301], [4.938, 1.981, 11.623], [7.723, 4.244, 10.772], [10.269, 9.974, 11.657], [9.841, 3.925, 7.174], [6.365, 5.067, 11.159], [7.73, 4.022, 14.448], [0.177, 2.881, 11.801], [1.359, 10.039, 5.694], [8.41, 9.022, 7.641], [3.289, 8.158, 5.874], [5.456, 6.79, 6.67], [9.057, 4.964, 11.379], [3.045, 9.826, 7.886], [9.927, 9.384, 7.212], [4.49, 6.704, 10.249], [8.284, 3.799, 7.636], [2.434, 1.892, 10.896], [5.063, 1.52, 16.22], [10.483, 0.13, 6.339], [8.351, 6.7, 15.623], [7.74, 1.018, 6.221], [6.879, 6.454, 7.365], [4.402, 2.863, 6.381], [0.426, 1.409, 7.209], [0.188, 0.594, 10.564], [3.821, 6.833, 6.653], [3.861, 0.31, 5.61], [6.811, 0.97, 13.202], [9.48, 4.373, 18.174], [8.003, 7.577, 7.036], [0.567, 2.962, 7.6], [3.082, 6.84, 8.131], [0.854, 2.084, 10.578], [7.867, 2.301, 7.208], [8.279, 9.181, 9.233], [9.19, 0.723, 5.468], [6.716, 6.516, 8.984], [3.444, 5.372, 6.026], [4.472, 10.071, 8.66], [1.948, 3.514, 7.026], [0.214, 10.184, 13.211], [4.078, 10.474, 10.13], [2.856, 9.693, 6.256], [0.252, 9.992, 16.514], [7.516, 2.79, 11.463], [3.442, 5.82, 9.345], [6.486, 8.382, 10.955], [6.506, 1.572, 11.728], [8.104, 3.951, 9.227], [0.556, 2.949, 9.218], [3.469, 4.04, 6.976], [8.652, 9.798, 11.734], [7.447, 10.14, 7.003], [1.311, 5.587, 17.336], [5.499, 5.334, 12.549], [0.34, 8.46, 11.458], [2.477, 5.655, 12.116], [0.953, 5.201, 12.671], [3.98, 4.497, 8.481], [5.157, 0.792, 7.834], [2.318, 5.508, 10.47], [6.742, 0.473, 10.544], [3.686, 0.961, 11.345], [7.414, 4.981, 6.94], [7.552, 9.583, 10.609], [6.398, 4.483, 13.62], [7.672, 6.44, 21.458], [10.389, 7.288, 19.518], [7.583, 1.178, 21.387], [2.449, 2.597, 21.898], [5.922, 7.832, 21.914], [9.366, 2.522, 21.94], [7.306, 2.637, 15.14], [4.12, 7.684, 20.101], [4.13, 4.676, 20.041], [0.599, 9.937, 19.942], [2.364, 9.554, 25.544], [5.955, 5.321, 21.618], [2.362, 2.87, 24.019], [2.33, 3.764, 20.291], [5.862, 8.119, 24.025], [9.24, 9.086, 20.235], [4.112, 6.716, 23.539], [3.44, 2.114, 19.556], [9.364, 9.551, 25.549], [7.612, 9.238, 23.732], [2.362, 1.494, 25.491], [9.457, 5.264, 21.771], [8.019, 5.128, 15.592], [4.114, 0.205, 25.116], [2.55, 9.094, 20.083], [9.401, 3.743, 20.329], [2.363, 6.745, 25.494], [0.612, 9.238, 23.729], [0.615, 6.717, 23.538], [3.516, 10.411, 12.552], [0.612, 3.988, 23.726], [5.862, 2.871, 24.019], [7.614, 0.204, 25.117], [2.36, 4.303, 25.546], [7.611, 6.718, 23.538], [2.106, 7.89, 21.714], [4.111, 1.467, 23.535], [7.613, 5.454, 25.118], [0.615, 1.466, 23.533], [9.363, 2.87, 24.019], [2.734, 0.716, 17.271], [5.864, 4.299, 25.548], [5.762, 2.606, 21.611], [4.112, 5.454, 25.12], [7.614, 1.466, 23.534], [5.895, 9.011, 20.235], [0.613, 5.454, 25.117], [9.363, 6.741, 25.492], [0.611, 1.043, 21.416], [4.113, 3.988, 23.731], [5.598, 8.511, 18.115], [9.363, 8.12, 24.023], [5.854, 0.05, 21.68], [4.116, 9.241, 23.728], [9.363, 1.49, 25.488], [9.424, 7.863, 21.874], [2.364, 8.121, 24.022], [4.136, 1.159, 21.359], [0.614, 0.205, 25.115], [2.325, 5.301, 21.716], [4.165, 6.26, 21.455], [0.594, 2.48, 20.003], [5.862, 9.548, 25.553], [7.822, 5.049, 19.98], [9.363, 4.301, 25.546], [2.421, 0.065, 21.59], [6.13, 3.958, 20.002], [7.767, 2.558, 19.939], [0.603, 6.435, 21.466], [5.864, 1.488, 25.486], [7.613, 3.988, 23.729], [5.86, 6.74, 25.494], [4.249, 7.32, 15.575], [5.472, 9.874, 14.741], [6.9, 7.379, 15.957], [7.697, 0.112, 15.978], [2.731, 5.017, 14.982], [0.697, 5.025, 19.856], [4.331, 8.631, 13.46], [2.732, 6.296, 16.099], [5.462, 6.884, 13.01], [9.29, 6.873, 17.012], [7.62, 7.772, 19.956], [9.182, 3.927, 13.693], [3.117, 3.477, 17.212], [0.554, 8.124, 13.566], [7.594, 10.251, 19.854], [5.56, 2.87, 18.366], [2.579, 9.507, 14.934], [10.31, 5.913, 18.189], [3.846, 6.114, 17.596], [1.445, 7.51, 15.7], [6.488, 0.89, 15.09], [2.313, 8.613, 18.042], [4.224, 10.221, 19.817], [6.255, 5.773, 18.139], [3.907, 4.878, 12.422], [9.184, 7.292, 14.407], [1.932, 9.702, 16.606], [4.047, 2.136, 17.686], [9.325, 0.041, 21.666], [5.527, 7.026, 17.191]]}, "structure_after_r2SCAN": {"cell_angstrom": [10.5, 10.5, 31.0], "elements": "Si Si O O O Si O Si Si O O Si O O Si O O O O O O Si O O Si Si Si Si O O O Si O O O O Si O Si O O O O O Si O O O Si O O Si O Si O O Si O O O Si O Si O O O O O Si O Si O Hf O Hf O O O O O O O O O Hf Hf Hf Hf O O O O O O O Hf Hf Hf O O O O O Hf Hf O O O O Hf O Hf O O O Hf O Hf Hf O Hf O O Hf O O O O Hf Hf Hf O Hf O O O O O Hf O Hf O O O O O O O O O Ce W O O O O O Ce O O O W O O W O O O O O W W O W", "tags": "110100111011100001001011010000100110001000000011011111000101111100111011111111111121212121222112112221222221222212122122121212212121112121111222111111111111111111111111111111", "positions_angstrom": [[10.242, 4.265, 12.4], [5.778, 7.571, 9.756], [6.332, 1.3, 5.447], [2.73, 7.132, 12.842], [5.314, 8.679, 8.654], [4.929, 1.329, 6.301], [5.005, 1.962, 11.628], [7.819, 4.243, 10.786], [10.335, 9.954, 11.734], [9.841, 3.925, 7.174], [6.485, 5.086, 11.202], [7.868, 4.004, 14.46], [0.294, 2.882, 11.812], [1.359, 10.039, 5.694], [8.41, 9.022, 7.641], [3.289, 8.158, 5.874], [5.456, 6.79, 6.67], [9.185, 4.941, 11.353], [3.045, 9.826, 7.886], [9.927, 9.384, 7.212], [4.522, 6.699, 10.251], [8.284, 3.799, 7.636], [2.482, 1.836, 10.875], [5.406, 1.361, 16.348], [10.483, 0.13, 6.339], [8.716, 6.592, 15.782], [7.74, 1.018, 6.221], [6.879, 6.454, 7.365], [4.402, 2.863, 6.381], [0.426, 1.409, 7.209], [0.188, 0.589, 10.621], [3.821, 6.833, 6.653], [3.861, 0.31, 5.61], [6.896, 0.937, 13.187], [9.804, 3.99, 18.342], [8.003, 7.577, 7.036], [0.567, 2.962, 7.6], [3.082, 6.84, 8.131], [0.898, 2.064, 10.57], [7.867, 2.301, 7.208], [8.279, 9.181, 9.233], [9.19, 0.723, 5.468], [6.716, 6.516, 8.984], [3.444, 5.372, 6.026], [4.472, 10.071, 8.66], [1.948, 3.514, 7.026], [0.237, 10.237, 13.29], [4.141, 10.454, 10.15], [2.856, 9.693, 6.256], [0.654, 9.775, 16.89], [7.592, 2.796, 11.493], [3.466, 5.827, 9.345], [6.497, 8.387, 10.965], [6.578, 1.576, 11.73], [8.104, 3.951, 9.227], [0.556, 2.949, 9.218], [3.469, 4.04, 6.976], [8.735, 9.648, 11.755], [7.447, 10.14, 7.003], [1.696, 5.292, 17.491], [5.62, 5.31, 12.59], [0.549, 8.496, 11.602], [2.594, 5.647, 12.146], [1.093, 5.17, 12.718], [3.98, 4.497, 8.481], [5.157, 0.792, 7.834], [2.377, 5.512, 10.505], [6.858, 0.471, 10.573], [3.747, 0.937, 11.367], [7.414, 4.981, 6.94], [7.61, 9.551, 10.635], [6.509, 4.454, 13.669], [7.934, 5.872, 21.679], [10.714, 6.8, 19.744], [7.9, 0.61, 21.641], [2.727, 2.017, 22.111], [6.194, 7.261, 22.145], [9.671, 1.985, 22.139], [7.482, 2.591, 15.128], [4.441, 7.154, 20.284], [4.413, 4.2, 20.265], [0.892, 9.424, 20.184], [2.656, 8.962, 25.778], [6.206, 4.77, 21.91], [2.654, 2.278, 24.253], [2.625, 3.232, 20.507], [6.153, 7.527, 24.259], [9.55, 8.551, 20.504], [4.404, 6.124, 23.773], [3.845, 1.627, 19.797], [9.655, 8.958, 25.783], [7.904, 8.646, 23.966], [2.653, 0.902, 25.725], [9.746, 4.694, 21.906], [8.19, 5.08, 15.617], [4.406, -0.387, 25.35], [2.851, 8.553, 20.292], [9.663, 3.205, 20.476], [2.654, 6.152, 25.728], [0.904, 8.646, 23.963], [0.907, 6.125, 23.772], [3.612, 10.391, 12.588], [0.904, 3.396, 23.96], [6.154, 2.279, 24.253], [7.905, -0.388, 25.351], [2.652, 3.711, 25.78], [7.903, 6.126, 23.772], [2.443, 7.287, 21.918], [4.403, 0.875, 23.769], [7.905, 4.862, 25.352], [0.907, 0.874, 23.767], [9.654, 2.278, 24.253], [3.282, 0.203, 17.487], [6.156, 3.707, 25.782], [6.058, 2.031, 21.934], [4.404, 4.862, 25.354], [7.906, 0.874, 23.768], [6.195, 8.486, 20.482], [0.905, 4.862, 25.351], [9.655, 6.149, 25.726], [0.912, 0.517, 21.637], [4.405, 3.396, 23.965], [5.977, 8.283, 18.347], [9.654, 7.528, 24.257], [6.154, -0.504, 21.921], [4.408, 8.648, 23.962], [9.654, 0.898, 25.722], [9.728, 7.283, 22.114], [2.656, 7.528, 24.256], [4.406, 0.591, 21.605], [0.905, -0.387, 25.349], [2.6, 4.709, 21.966], [4.426, 5.745, 21.672], [0.887, 1.965, 20.212], [6.154, 8.956, 25.787], [7.999, 4.478, 20.19], [9.655, 3.709, 25.78], [2.704, -0.509, 21.834], [6.363, 3.353, 20.369], [8.034, 1.991, 20.191], [0.903, 5.865, 21.683], [6.156, 0.896, 25.72], [7.905, 3.396, 23.963], [6.152, 6.147, 25.728], [4.54, 7.288, 15.754], [5.696, 9.807, 14.797], [7.333, 7.425, 16.067], [8.058, 0.042, 15.798], [3.129, 4.933, 15.106], [1.051, 4.539, 20.003], [4.499, 8.612, 13.536], [3.122, 6.124, 16.314], [5.602, 6.854, 13.064], [9.669, 6.52, 17.179], [7.918, 7.235, 20.221], [9.298, 3.935, 13.677], [3.344, 3.046, 17.496], [0.83, 8.236, 13.718], [7.918, 9.715, 20.112], [5.881, 2.553, 18.562], [2.701, 9.388, 14.993], [10.664, 5.515, 18.352], [4.374, 5.803, 17.652], [1.827, 7.377, 15.922], [6.745, 0.822, 15.082], [2.648, 8.175, 18.232], [4.499, 9.683, 20.086], [6.865, 5.687, 18.057], [4.028, 4.866, 12.433], [9.612, 7.2, 14.621], [2.283, 9.306, 16.784], [4.398, 1.765, 17.879], [9.636, -0.518, 21.943], [5.967, 6.898, 17.266]]}, "run_times": ["melt and quench of 2 cells with the learned potential PET-MAD, 64 runs (174 atoms): 2,205 to 5,605 s each on 4 vCPUs (AMD EPYC, Intel Xeon).", "r²SCAN relaxation, 128 runs (174 atoms): 479 to 16,549 s each on 16 vCPUs (AMD EPYC, Intel Xeon).", "HSE06 single point, 4 runs (174 atoms): 662 to 1,140 s each on 16 vCPUs (AMD EPYC, Intel Xeon)."]}